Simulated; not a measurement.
{"formula": "BaYCo2O5", "space_group": "P1", "property": "orbital make-up of the electronic states", "method": {"name": "r²SCAN+U (U = 2.3 eV on Co), with Löwdin's projections of the states", "program": "our DFT code", "known_error": "In our tests on eleven compounds of Cr to Ni, VASP's U, which acts on other orbitals than our DFT code's, gave the d states 1 to 9 points more of the valence edge, in one made the lowest empty state another band's, and moved the d states' centre up by up to 0.4 eV and the anion's p down by up to 0.6 in the five where those were compared, while another choice of orbitals often changes a share by 10 to 60% of itself."}, "notes": ["Our DFT code projects the states on free atoms' orbitals, made orthogonal by Löwdin's method, and our own script averages over energy, so counts and shares are approximate.", "A shell's centre is the mean energy of the middle 80% of its filled states, over all its element's atoms, and its marks are the means around their 10% and 90% points. Its count includes its share of the bonds, so a formally empty shell has one too.", "What a shell has below the lowest energy that is counted, as in the 2s bands of N, O and F, is left out, so its count can be short.", "Energies are from the Fermi level, and states are counted down to −12 eV, or −17 for Ba 5p. A shell may have gaps between its marks, so its centre is a mean and needn't be a level. Weight in a distant band can pull a mark far out, and the centre too.", "The U lowers the filled states of the shell that it acts on and raises the empty ones, so these figures depend on its size.", "Densities of states are of both spins, and are converged to about 5%, except beside narrow peaks and in dips. Those at the Fermi level are averaged over about 0.1 eV, so beside a steep edge they take in its tail.", "The rest of the states lies in shells that aren't named, such as most elements' outer s, or in no orbital, as between the atoms. Most metals' empty p shells aren't projected on, so their neighbours' counts and shares take in part of that weight.", "The empty d shell of Ba is projected on for the shares, and not for the counts.", "The d shells of Ba and Y are wide enough to take in part of the neighbours' states, so their weight in the filled states and at the Fermi level can be too high.", "These states are calculated without spin–orbit coupling, which would split Ba 5p.", "The remaining notes are on the crystal's structure and ground state.", "A real form can lie above another if it is made at high pressure or temperature. DFT can also misrank two forms, as r²SCAN puts rutile above anatase, and hcp Co above bcc.", "r²SCAN+U can choose the wrong magnetic order, or give one to a crystal that really has none.", "With a U, an order of the d orbitals can distort a crystal far more than it really does."], "caution": "The crystal's structure or ground state is in some doubt; see the notes after the results.", "values": {"filled_shells": {"Ba 5p": {"electrons_per_atom": 5.9, "centre_eV": -12.03, "lower_mark_eV": -12.4, "upper_mark_eV": -10.8}, "Y 4d": {"electrons_per_atom": 1.2, "centre_eV": -4.02, "lower_mark_eV": -6.1, "upper_mark_eV": -2.0}, "Co 3d": {"electrons_per_atom": 7.1, "centre_eV": -4.05, "lower_mark_eV": -6.9, "upper_mark_eV": -1.1}, "O 2p": {"electrons_per_atom": 5.1, "centre_eV": -3.45, "lower_mark_eV": -5.9, "upper_mark_eV": -1.5}}, "states_at_the_fermi_level_per_eV_per_atom": 0.066, "mean_states_per_eV_per_atom_in_ranges_from_the_fermi_level": {"−1.5 to 0 eV": 0.33, "−0.3 to 0 eV": 0.061, "0 to 0.3 eV": 0.092, "0 to 1.5 eV": 0.15}, "shares_at_the_fermi_level_percent": {"O 2p": 60, "Co 3d": 35, "Y 4d": 1, "the rest": 4}, "states_at_the_fermi_level_per_eV_per_atom_of_its_element": {"Ba 5d": 0.001, "Y 4d": 0.004, "Co 3d": 0.1, "O 2p": 0.071}}, "structure": {"cell": {"a": 3.903, "b": 7.496, "c": 7.796, "alpha": 89.95, "beta": 89.97, "gamma": 89.89}, "sites": [["Ba", "1a", 0, 0, 0], ["Ba", "1a", 0.0002, 0.0073, 0.4812], ["Y", "1a", 0.9968, 0.509, 0.4912], ["Y", "1a", 0.9981, 0.5087, 0.9909], ["Co", "1a", 0.4921, 0.7408, 0.7401], ["Co", "1a", 0.4979, 0.2564, 0.7413], ["Co", "1a", 0.5003, 0.2772, 0.2392], ["Co", "1a", 0.5017, 0.7428, 0.242], ["O", "1a", 0.496, 0.0104, 0.2414], ["O", "1a", 0.4975, 0.6983, 0.4925], ["O", "1a", 0.4979, 0.3242, 0.497], ["O", "1a", 0.4979, 0.7012, 0.9889], ["O", "1a", 0.4987, 0.327, 0.986], ["O", "1a", 0.5043, 0.0184, 0.7421], ["O", "1a", 0.9965, 0.3211, 0.241], ["O", "1a", 0.9985, 0.3238, 0.7412], ["O", "1a", 0.9979, 0.6949, 0.2409], ["O", "1a", 0.9993, 0.7011, 0.7403]], "relaxed_in": "r²SCAN+U (U = 2.3 eV on Co)", "starting_structure": "a measured one from the Crystallography Open Database"}, "ground_state": {"method": "r²SCAN+U", "program": "our DFT code", "energy_above_hull_meV_per_atom": 33, "magnetic_order": "ferrimagnetic"}, "notes_on_the_results": {"notes": ["Within 1.5 eV of the Fermi level the density of states, per eV and atom and averaged over about 0.1 eV, is highest (0.61) at −0.90 eV. Within 1.5 eV of the Fermi level it is lowest (0.000) at the upper end of that range.", "The remaining notes are on the crystal's structure and ground state.", "The crystal's structure is within 0.1 Å of space group Pm.", "The crystal's relaxation began in space group Pmma with 18 atoms in the primitive cell, and didn't keep that symmetry.", "Another structure of this formula, one from the Materials Project in space group Pmc2_1, lies 6 meV per atom below the crystal.", "The electrons with a U may settle in several states, and this is the lowest that a search found in this cell.", "The crystal comes out as a metal with its U, which suits insulators: a U favours moments, and an order of charges or orbitals that would open a gap can be missed."]}, "run_times": {"this_property": ["Our DFT code, r²SCAN+U single point with density of states, 2 runs (18 atoms, 225 k-points, 1,377-point k-mesh for the density of states, spin-polarised): 8.3 to 8.6 min each on 16 vCPUs (AMD EPYC).", "Of these, the runs added for the analysis of the shells (methods run: r²SCAN+U) used 2.2 vCPU-hours.", "Of these, the runs added for the analysis of the Fermi level (methods run: r²SCAN+U) used 2.3 vCPU-hours.", "A calculation may also rest on runs that weren't added for it."]}}